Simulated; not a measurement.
{"formula": "Y6In2O", "space_group": "Fm-3m", "property": "surface energy and work function", "of": {"face": "(1 1 1)", "termination": "half a plane of O, with Y3In at 1.40 Å beneath it as cut"}, "method": {"name": "r²SCAN on a slab", "program": "dft", "known_error": "In our r²SCAN tests on four faces of Fe and Ni, work functions were 0.25 to 1.0 eV too low, and Fe's mean surface energy matched measurement; other magnets' are untested."}, "notes": ["The slab was started in the crystal's magnetic order, and no other was tried at the face.", "The surface stress is rough: in our test on one face of a metal, it went from 0.8 to 1.9 N/m with the mesh and the thickness.", "The cut leaves half of one plane on each side, and a face that ends in a whole plane can have very different values.", "The cut breaks 14.7 Y–In (3.43 Å), 14.7 Y–Y (3.42 Å) and 7.4 Y–O (2.42 Å) bonds per nm², for the two new faces together.", "The slab is bare and stoichiometric. A learned potential (PET-OMat) chose its cut and starting positions, from which r²SCAN relaxed it. A reconstruction may have been missed, and no other thickness was tried."], "caution": "The crystal's structure or ground state is in some doubt; see the notes after the results.", "structure": {"cell": {"a": 9.701}, "sites": [["Y", "24e", 0.2492, 0, 0], ["In", "8c", 0.25, 0.25, 0.25], ["O", "4a", 0, 0, 0]], "relaxed_in": "r²SCAN", "starting_structure": "a calculated one from the Alexandria database", "slab": {"atoms": 36, "thickness_A": 11.2, "surface_cell": {"a": 6.86, "b": 11.88, "gamma": 90.0}}}, "values": {"surface_energy_J_per_m2": 0.89, "work_function_eV": 3.42, "tensile_surface_stress_averaged_over_directions_N_per_m": 0.3, "outer_atoms_move_out_from_slab_middle_A": {"O": -0.52}}, "ground_state": {"method": "r²SCAN", "program": "dft", "energy_above_hull_meV_per_atom": 57, "magnetic_order": "ferromagnetic", "kind_of_order_is_decided_in_this_method": false}, "notes_on_the_results": {"notes": ["Another cut of this face gives 0.89 J/m², as the mean of its two sides.", "The remaining notes are on the crystal's structure and ground state.", "The magnetic order is undecided, since the lowest states are too close to rank with confidence. DFT often gives a metal weak moments that the real one lacks, so this one's may not be real."]}, "run_times": {"this_property": ["The learned potential PET-OMat, first guess at the structure, which DFT may not use (9 atoms): 8 s on 4 vCPUs (AMD EPYC).", "The learned potential PET-OMat, screening and relaxations of candidate slabs, 3 runs (at most 96 atoms): from 23 s (1 face) to 90 s (7 faces) on 16 vCPUs (AMD EPYC), summing to 2.6 min.", "r²SCAN relaxation in a fixed cell, 6 runs (spin-polarised, cell with vacuum): from 50 s (18 atoms, 36 k-points, 5 steps) to 4.5 min (27 atoms, 24 k-points, 6 steps) on 16 vCPUs (AMD EPYC), summing to 14 min.", "r²SCAN single point, 9 runs (spin-polarised): from 40 s (9 atoms, 896 k-points) to 3.1 min (36 atoms, 40 k-points, cell with vacuum) on 16 vCPUs (AMD EPYC), summing to 18 min.", "r²SCAN single point (9 atoms, 768 k-points, spin-polarised): 2.7 min on 4 vCPUs (AMD EPYC).", "Together these used 9.4 vCPU-hours.", "These runs were for 6 cuts of its faces together."]}}